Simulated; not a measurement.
{"formula": "V2Ru3Zn", "space_group": "P4/mmm", "property": "Bader charges", "method": {"name": "r²SCAN, with Bader's analysis of the density", "program": "our DFT code", "known_error": "In our tests on over 100 crystals, our DFT code's and VASP's mean charges of an element differed by 0.01 e in the median, and by about 0.3 e at most, in perchlorates, where our DFT code's match a calculation with all the electrons."}, "notes": ["Sites are numbered by element in the order of the structure's list, and are given only where an element's atoms differ by 0.05 e or more.", "A Bader charge is not an oxidation state: in a salt it's usually smaller, and in an alloy it also counts how the atoms share the space.", "Our own script averages the atoms' charges, and gives any maximum of the density on a bond between two like atoms of a non-metal or metalloid to those atoms.", "Electrons between the atoms, as in an electride, count as an atom's unless the density has a maximum there."], "caution": "The crystal's structure or ground state is in some doubt; see the notes after the results.", "structure": {"cell": {"a": 2.992, "c": 8.955}, "sites": [["V", "2g", 0, 0, 0.1744], ["Ru", "1c", 0.5, 0.5, 0], ["Ru", "2h", 0.5, 0.5, 0.3221], ["Zn", "1b", 0, 0, 0.5]], "relaxed_in": "r²SCAN", "starting_structure": "a calculated one from the Open Quantum Materials Database"}, "values": {"mean_charges_e": {"V": 1.19, "Ru": -0.87, "Zn": 0.25}, "charges_of_unlike_sites_e": {"Ru1": -1.0, "Ru2": -0.81}, "mean_basin_volumes_Å3": {"V": 8.9, "Ru": 17.0, "Zn": 11.3}}, "ground_state": {"method": "r²SCAN", "program": "our DFT code", "energy_above_hull_meV_per_atom": 0, "magnetic_order": "ferromagnetic", "kind_of_order_is_decided_in_this_method": false}, "notes_on_the_results": {"notes": ["The remaining notes are on the crystal's structure and ground state.", "DFT often gives a metal weak moments that the real one lacks, so this one's may not be real."]}, "run_times": {"this_property": ["Our DFT code, r²SCAN single point with Bader charges (6 atoms, 1,152 k-points, spin-polarised): 1.8 min on 4 vCPUs (AMD EPYC)."]}}